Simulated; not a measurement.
{"material": "amorphous Al₈₈Ti₁₂ oxide", "nominal_atomic_percent": {"Al": 34.38, "O": 60.94, "Ti": 4.69}, "how_its_cells_were_made": "The learned potential PET-MAD-S 1.6 cooled 6 melts of about 99 atoms (starting temperature 3000 to 3300 K) at 66 to 73 K/ps, with its pressure corrected to DFT's, to 45% of their starting temperature, and then to 300 K in a few ps. VASP, in r²SCAN+rVV10 without spin, then relaxed each glass's atoms and volume at 0 K. Springs kept the hot anions from pairing. So fast a quench leaves more disorder than a real glass has, and the composition may really crystallise or unmix.", "cell": "Number 3 of 6. One cell's values scatter about the glass's.", "atoms_in_the_cell": {"Al": 34, "O": 61, "Ti": 5}, "structure": {"method": "A learned potential's quench, last relaxed in r²SCAN+rVV10 by our DFT code.", "cubic_cell_side_angstrom": 10.316, "positions_angstrom": {"Al": [[9.12, 9.67, 10.01], [5.59, 2.36, 1.49], [8.04, 7.69, 1.22], [5.5, 4.41, 3.18], [0.28, 4.3, 5.63], [4.43, 1.1, 3.74], [8.59, 1.34, 1.54], [6.42, 5.09, 0.16], [8.93, 0.33, 7.45], [10.15, 4.08, 0.91], [4.92, 7.24, 1.47], [1.87, 6.95, 4.65], [1.72, 6.86, 7.54], [6.07, 10.08, 8.62], [8.89, 8.81, 3.89], [10.19, 3.0, 8.46], [6.5, 9.81, 5.45], [7.15, 4.89, 5.37], [0.27, 6.93, 2.06], [3.89, 5.87, 8.98], [3.95, 0.11, 0.87], [1.31, 1.22, 0.19], [6.64, 9.87, 2.1], [4.47, 1.62, 6.71], [1.54, 9.86, 3.04], [9.46, 1.14, 4.83], [3.51, 4.76, 5.81], [6.43, 7.24, 7.3], [8.84, 3.36, 3.28], [5.08, 6.8, 4.67], [9.32, 6.21, 9.57], [1.77, 4.54, 3.14], [3.04, 3.44, 0.73], [2.41, 3.62, 7.99]], "O": [[5.17, 6.32, 2.96], [9.76, 2.91, 4.91], [9.24, 7.94, 10.23], [3.2, 4.29, 2.22], [2.53, 7.1, 9.24], [0.11, 6.69, 8.2], [6.85, 3.59, 6.51], [5.91, 4.07, 1.46], [9.61, 4.28, 9.46], [3.65, 3.14, 6.77], [8.35, 9.67, 1.45], [4.08, 1.98, 0.63], [7.2, 9.42, 3.82], [9.03, 7.43, 2.75], [3.6, 8.4, 1.2], [10.14, 9.73, 8.44], [4.87, 8.64, 4.96], [0.08, 4.22, 2.79], [4.94, 6.11, 0.14], [1.0, 8.5, 1.67], [0.83, 6.36, 5.91], [3.23, 4.21, 9.48], [8.95, 5.18, 5.79], [7.35, 4.32, 3.72], [8.06, 0.41, 5.91], [8.74, 3.12, 1.42], [3.43, 6.53, 5.26], [2.07, 9.99, 9.6], [4.92, 0.05, 2.41], [8.81, 2.06, 7.99], [5.07, 2.6, 3.2], [1.99, 4.27, 4.86], [1.31, 2.96, 0.74], [0.22, 5.86, 0.7], [0.25, 0.67, 6.38], [9.08, 8.2, 5.55], [6.22, 9.03, 7.13], [9.91, 0.87, 0.35], [3.2, 0.42, 6.91], [7.82, 6.05, 0.44], [6.83, 1.2, 1.21], [1.41, 1.97, 8.73], [2.83, 0.5, 4.19], [1.5, 6.3, 3.11], [2.79, 5.38, 7.42], [5.08, 6.43, 7.87], [4.96, 9.88, 9.87], [0.79, 3.81, 7.23], [5.73, 1.4, 7.91], [10.21, 10.06, 3.79], [7.8, 10.17, 8.89], [6.63, 6.63, 5.6], [7.99, 6.74, 7.99], [5.08, 4.76, 4.92], [2.23, 0.44, 1.61], [6.54, 3.92, 9.21], [5.24, 0.83, 5.3], [8.54, 1.56, 3.31], [2.05, 8.58, 6.9], [2.07, 8.6, 4.23], [6.37, 8.21, 1.45]], "Ti": [[3.27, 9.4, 5.47], [9.29, 6.8, 6.63], [7.04, 2.78, 8.0], [1.41, 10.31, 7.62], [2.12, 8.4, 0.18]]}}, "density": {"method": "The volume that VASP's r²SCAN+rVV10 gave after the learned potential's quench.", "known_error": "It was 4% from the measured density (root mean square) in 45 oxide glasses and dense films.", "g_per_cm3": 3.23}, "thermal_conductivity": {"method": "Calculated by the harmonic theory of Allen and Feldman, in r²SCAN+rVV10 without spin, by our plane-wave PAW DFT code. That relaxed the cell's atoms again at its volume, to 0.003 eV/Å, and found its force constants by perturbation theory, at 500 eV and Γ. They were interpolated to 4×4×4 wavevectors, with the long-ranged forces of the Born charges. A mode's diffusivity sums its couplings to the others by the heat flux, and we gave that sum's delta function a Gaussian's standard deviation of 1.5 meV, which is four spacings of the lower half of the modes. The modes have Bose–Einstein statistics, and the structure is frozen at every temperature. Anharmonicity, the long free paths of sound waves, any electrons' heat and a film's interfaces are left out.", "known_error": "It usually reads low, and it failed its check on films. For about 55 bulk oxide glasses at room temperature, it gave a median 0.8 of the measured value, and 0.65 to 1.1 for eight in ten. About a quarter of those were measured as diffusivities, which we multiplied by our own heat capacities. For 19 oxide and nitride films the median was 0.8 too, but that range was 0.5 to 1.6, and it predicted the changes between one laboratory's films no better than assuming none. In–Zn and In–Ga–Zn oxides read 0.45 to 0.75, and no oxide of Hf or Zr could be checked. Other temperatures are nearly unchecked, and the cold values can be much lower still, as Si₃N₄'s was at 100 K.", "at_300_k_w_per_m_k": 1.46, "along_x_y_and_z_at_300_k_w_per_m_k": [1.38, 1.53, 1.48], "by_temperature_w_per_m_k": {"100 K": 0.565, "150 K": 0.894, "200 K": 1.14, "250 K": 1.33, "300 K": 1.46, "400 K": 1.64, "500 K": 1.74, "600 K": 1.8}}, "dielectric_response": {"method": "Perturbation theory in r²SCAN+rVV10 by our DFT code, on a shifted 2×2×2 mesh, with the ions' part from the harmonic modes at Γ. One soft mode can dominate that part in a cell.", "known_error": "These weren't themselves checked against measurements. In 356 oxide cells both constants were a median 2% above those of a method in VASP, whose static constant erred by about 25% against measured oxides. That one was 1.6 to 1.8 times too high for five of nine films with much La or Zr, and only 0.4 to 0.6 of the four highest measured constants, those of Nb₂O₅, SrTa₂O₆, LaLuO₃ and a bismuth borate.", "electronic_dielectric_constant": 3.08, "static_dielectric_constant": 9.63, "mean_born_charges_e": {"Al": 2.85, "O": -1.91, "Ti": 3.94}}, "run_times": ["r²SCAN+rVV10 relaxation, perturbation theory with a field and Allen–Feldman sums in our DFT code (100 atoms): 388 s on 16 vCPUs (AMD EPYC)."]}